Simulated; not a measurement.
{"formula": "Ti6Fe5Cu", "space_group": "Immm", "property": "orbital make-up of the electronic states", "method": {"name": "r²SCAN, with Löwdin's projections of the states", "program": "our DFT code", "known_error": "In our tests on 61 crystals, our DFT code and VASP agreed within 0.05 eV on a centre and 1 point on a share nine times in ten, but another choice of orbitals often changes a share by 10 to 60% of itself, and typically moves a centre by 0.1 eV, or by 0.3 for an early metal's d and 0.7 for a metal's p."}, "notes": ["Our DFT code projects the states on free atoms' orbitals, made orthogonal by Löwdin's method, and our own script averages over energy, so counts and shares are approximate.", "A shell's centre is the mean energy of the middle 80% of its filled states, over all its element's atoms, and its marks are the means around their 10% and 90% points. Its count includes its share of the bonds, so a formally empty shell has one too.", "Energies are from the Fermi level, and states are counted down to −12 eV, or −17 for Ti 3d. A shell may have gaps between its marks, so its centre is a mean and needn't be a level. Weight in a distant band can pull a mark far out, and the centre too.", "Densities of states are of both spins, and are converged to about 5%, except beside narrow peaks and in dips. Those at the Fermi level are averaged over about 0.1 eV, so beside a steep edge they take in its tail.", "The rest of the states lies in shells that aren't named, such as most elements' outer s, or in no orbital, as between the atoms. Most metals' empty p shells aren't projected on, so their neighbours' counts and shares take in part of that weight.", "The remaining notes are on the crystal's structure and ground state.", "r²SCAN puts the magnetic metals Cr, Fe and Co too low in energy beside many of their compounds, so one that has been made can seem unstable, most of all where that element is among its competing phases.", "r²SCAN can give a metal moments that are too large, or that the real one lacks, and can choose the wrong order."], "values": {"filled_shells": {"Ti 3d": {"electrons_per_atom": 2.9, "centre_eV": -1.97, "lower_mark_eV": -3.8, "upper_mark_eV": -0.5}, "Fe 3d": {"electrons_per_atom": 6.9, "centre_eV": -1.95, "lower_mark_eV": -3.3, "upper_mark_eV": -0.6}, "Cu 3d": {"electrons_per_atom": 9.6, "centre_eV": -3.66, "lower_mark_eV": -4.2, "upper_mark_eV": -2.4}}, "states_at_the_fermi_level_per_eV_per_atom": 0.75, "mean_states_per_eV_per_atom_in_ranges_from_the_fermi_level": {"−1.5 to 0 eV": 1.16, "−0.3 to 0 eV": 0.86, "0 to 0.3 eV": 0.6, "0 to 1.5 eV": 0.84}, "shares_at_the_fermi_level_percent": {"Ti 3d": 39, "Fe 3d": 39, "Cu 3d": 3, "the rest": 19}, "states_at_the_fermi_level_per_eV_per_atom_of_its_element": {"Ti 3d": 0.59, "Fe 3d": 0.7, "Cu 3d": 0.28}}, "structure": {"cell": {"a": 4.244, "b": 5.999, "c": 12.742}, "sites": [["Ti", "4g", 0, 0.242, 0], ["Ti", "8l", 0, 0.2532, 0.3307], ["Fe", "2b", 0, 0.5, 0.5], ["Fe", "4i", 0, 0, 0.1663], ["Fe", "4j", 0.5, 0, 0.3353], ["Cu", "2c", 0.5, 0.5, 0]], "relaxed_in": "r²SCAN", "starting_structure": "a calculated one from the Alexandria database"}, "ground_state": {"method": "r²SCAN", "program": "our DFT code", "energy_above_hull_meV_per_atom": 30, "magnetic_order": "ferrimagnetic"}, "notes_on_the_results": {"notes": ["Within 1.5 eV of the Fermi level the density of states, per eV and atom and averaged over about 0.1 eV, is highest (1.65) at −1.45 eV. Within 1.5 eV of the Fermi level it is lowest (0.49) at +0.30 eV."]}, "run_times": {"this_property": ["Our DFT code, r²SCAN single point with density of states (12 atoms, 9×9×9 k-mesh, 16×16×16 k-mesh for the density of states, spin-polarised): 2.7 min on 16 vCPUs (AMD EPYC)."]}}